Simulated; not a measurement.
{"material": "amorphous C₄₇Si₂₈N₂₅ at 2.801 g/cm³", "family": "covalent amorphous films", "design": {"base": "C", "second": "Si", "second_percent": 28, "third": "N", "third_percent": 25, "fourth": null, "fourth_percent": 0, "packing": 92}, "nominal_atomic_percent": {"C": 47.0, "N": 25.0, "Si": 28.0}, "method": "One cell of this glass, which learned potentials quenched from the melt and DFT then relaxed. One cell's values scatter about the glass's. Springs hindered gas molecules from forming while it was hot, and where there is Si they also hinder any O from bonding to C or H. The density is an input. So fast a quench leaves far more dangling bonds than a real film has, and the composition may really crystallise or unmix. VASP then calculated the cells in r²SCAN+rVV10 at one k-point, without spin. A cell counts as relaxed if no force is over 0.15 eV/Å. A learned potential proposes how the ions follow a strain or a field, and directions in which it slides are pinned. That can leave one cell's modulus a fifth too high. The moduli are Voigt's averages, an upper bound. Neighbours are counted within 0.4 Å of the sum of their covalent radii but not across four-membered rings, and their means are over the atoms other than hydrogen. The mean bond length averages each kind of bond's median, and leaves out bonds to hydrogen. The formation energy is from the elements' crystals and molecules, whose runs had their own cutoff and k-meshes, with no correction. The electrons' responses are plain r²SCAN's. The spectrum is of independent electrons on a finer mesh, with the empty bands raised by HSE06's shift. The index is at 633 nm, from ε∞ in a finite field, with that spectrum's dispersion. A defect's absorption can pull a cell's index below √ε∞.", "check_against_measurements": {"summary": "Against measurements on deposited films, at their measured densities, this method's mean error, and its root-mean-square error in a change, were: Young's modulus 15% high and 31% (9 cases, and 4 with no value); index 31% high and 76% (10 cases, and 7 with no value); dielectric constant κ 4% low and 23% (13 cases, and 1 with no value). Over amorphous materials of all sorts, they were 1% high and 2% for 50 bond lengths, and 1% high and 13% for 53 coordination numbers. The index did no better than predicting no change. No formation energy or thermal conductivity was compared.", "properties": {"Young's modulus": {"bar": "missed, with an error in a change of 31%, against a bar of 22% and 143% for predicting no change", "least_change_taken_as_resolved": "37%"}, "dielectric constant κ": {"bar": "missed, with an error in a change of 23%, against a bar of 15% and 40% for predicting no change", "least_change_taken_as_resolved": "27%"}, "mean bond length": {"bar": "missed, with an error in a change of 2.7% among films, against a bar of 2% and 22% for predicting no change", "least_change_taken_as_resolved": "4%"}, "mean coordination number": {"bar": "missed, with an error in a change of 13% (15% among films), against a bar of 10% and 69% for predicting no change", "least_change_taken_as_resolved": "17%"}}, "failed": {"refractive index": "an error in a change of 76%, against a bar of 3.5% and 18% for predicting no change"}}, "caution": "Some of these results are doubtful; see the notes after them.", "atoms_in_the_cell": {"C": 46, "N": 24, "Si": 27}, "density_g_per_cm3": 2.801, "youngs_modulus_gpa": 255.529, "mean_coordination": 3.361, "mean_bond_length_angstrom": 1.673, "formation_energy_ev_per_atom": -0.11, "pressure_gpa": -1.56, "bulk_modulus_gpa": 147.261, "shear_modulus_gpa": 105.521, "failures": [], "structure_from_the_learned_potential": {"cubic_cell_side_angstrom": 9.921, "positions_angstrom": {"C": [[4.074, 5.511, 4.14], [0.514, 1.61, 0.07], [2.722, 2.388, 1.266], [8.159, 2.088, 1.799], [1.423, 0.175, 1.695], [4.476, 4.001, 4.179], [6.547, 4.817, 5.041], [3.22, 2.346, 8.638], [6.349, 6.58, 2.523], [9.688, 2.866, 9.853], [2.86, 9.72, 4.722], [3.929, 6.147, 9.846], [2.108, 6.698, 3.303], [1.706, 8.943, 2.548], [3.319, 5.992, 2.801], [6.866, 2.346, 2.156], [2.141, 9.604, 5.945], [3.886, 2.978, 3.42], [9.059, 3.12, 1.322], [0.242, 0.794, 1.217], [2.531, 1.023, 1.69], [4.565, 3.663, 0.316], [4.32, 1.434, 3.565], [1.283, 0.939, 9.004], [3.145, 4.784, 1.886], [3.83, 0.835, 4.853], [2.772, 9.417, 3.372], [7.626, 7.324, 2.796], [0.909, 6.931, 5.657], [3.804, 4.886, 0.671], [2.259, 1.4, 8.109], [2.833, 3.378, 2.395], [3.4, 2.711, 0.091], [3.579, 0.464, 2.553], [3.829, 1.248, 6.131], [2.903, 0.47, 7.0], [7.673, 4.861, 5.854], [5.786, 2.675, 5.915], [1.321, 7.61, 2.423], [6.776, 5.218, 1.989], [3.175, 5.944, 5.243], [2.03, 6.597, 4.69], [4.573, 2.304, 6.594], [4.258, 2.8, 7.823], [8.878, 0.766, 2.002], [5.645, 3.755, 5.025]], "N": [[7.381, 0.916, 4.471], [2.471, 8.25, 8.76], [9.354, 9.079, 4.668], [6.787, 2.337, 8.791], [9.769, 9.05, 7.454], [3.218, 5.678, 6.633], [7.575, 7.331, 7.756], [5.868, 5.166, 7.985], [8.695, 2.125, 6.823], [4.863, 9.887, 9.434], [1.293, 5.591, 8.627], [6.229, 9.679, 2.068], [8.324, 7.859, 1.711], [9.632, 5.629, 0.943], [9.473, 6.611, 5.164], [9.452, 4.478, 3.484], [6.613, 7.666, 5.2], [6.561, 0.077, 7.077], [4.847, 7.828, 7.469], [8.511, 4.62, 8.458], [9.884, 8.127, 9.683], [0.18, 1.97, 4.331], [7.654, 9.595, 9.493], [0.634, 4.199, 6.094]], "Si": [[7.477, 5.598, 7.52], [7.16, 1.45, 6.095], [0.007, 4.75, 9.425], [5.843, 6.336, 4.303], [0.57, 8.741, 5.963], [5.814, 3.749, 1.753], [9.874, 7.27, 1.223], [3.864, 9.084, 8.183], [8.571, 4.768, 2.008], [0.332, 2.445, 6.044], [5.575, 3.613, 8.687], [4.477, 6.183, 7.932], [9.009, 0.66, 3.922], [2.186, 6.774, 9.64], [1.486, 5.523, 6.911], [8.588, 8.442, 8.554], [7.733, 9.404, 1.279], [0.995, 9.106, 8.75], [6.388, 8.255, 6.8], [8.402, 2.879, 8.403], [0.487, 3.132, 2.97], [6.179, 1.082, 3.232], [8.275, 7.706, 4.49], [4.736, 9.423, 1.254], [9.28, 4.929, 5.106], [4.61, 7.071, 1.577], [6.392, 0.583, 8.756]]}}, "structure_relaxed_by_dft": {"cubic_cell_side_angstrom": 9.921, "positions_angstrom": {"C": [[4.036, 5.511, 4.151], [0.477, 1.561, 0.004], [2.771, 2.396, 1.25], [8.235, 2.045, 1.81], [1.494, 0.137, 1.593], [4.429, 4.001, 4.253], [6.517, 4.82, 5.062], [3.057, 2.455, 8.525], [6.332, 6.587, 2.496], [9.698, 2.857, 9.872], [2.933, 9.647, 4.714], [3.908, 6.186, 9.886], [2.067, 6.674, 3.295], [1.777, 8.925, 2.491], [3.309, 5.988, 2.828], [6.931, 2.34, 2.087], [2.177, 9.543, 5.902], [3.883, 2.983, 3.478], [9.146, 3.082, 1.371], [0.272, 0.725, 1.179], [2.591, 1.044, 1.644], [4.52, 3.666, 0.279], [4.338, 1.452, 3.584], [1.253, 0.969, 8.942], [3.164, 4.78, 1.913], [3.891, 0.775, 4.858], [2.817, 9.384, 3.334], [7.584, 7.376, 2.787], [0.866, 6.906, 5.662], [3.805, 4.889, 0.693], [2.004, 1.564, 7.82], [2.899, 3.371, 2.4], [3.29, 2.751, 9.914], [3.555, 0.533, 2.597], [3.853, 1.194, 6.136], [2.849, 0.481, 6.965], [7.645, 4.721, 5.92], [5.793, 2.67, 5.943], [1.323, 7.583, 2.374], [6.782, 5.213, 1.998], [3.143, 5.959, 5.245], [1.967, 6.579, 4.683], [4.551, 2.289, 6.579], [4.151, 2.86, 7.749], [8.942, 0.726, 2.026], [5.585, 3.813, 5.125]], "N": [[7.437, 0.989, 4.455], [2.49, 8.268, 8.827], [9.36, 9.066, 4.681], [6.747, 2.355, 8.787], [9.807, 9.048, 7.469], [3.194, 5.757, 6.632], [7.566, 7.323, 7.739], [5.832, 5.202, 8.032], [8.756, 2.066, 6.904], [4.867, 0.009, 9.417], [1.285, 5.598, 8.663], [6.226, 9.71, 2.053], [8.283, 7.83, 1.667], [9.657, 5.597, 1.001], [9.42, 6.589, 5.175], [9.471, 4.425, 3.538], [6.593, 7.674, 5.189], [6.601, 0.082, 7.067], [4.829, 7.878, 7.467], [8.502, 4.629, 8.505], [9.886, 8.099, 9.686], [0.301, 1.932, 4.422], [7.665, 9.61, 9.488], [0.632, 4.201, 6.156]], "Si": [[7.454, 5.562, 7.539], [7.213, 1.484, 6.099], [0.002, 4.74, 9.466], [5.869, 6.325, 4.283], [0.585, 8.719, 5.96], [5.94, 3.742, 1.56], [9.842, 7.256, 1.241], [3.838, 9.14, 8.18], [8.582, 4.722, 2.057], [0.452, 2.423, 6.207], [5.509, 3.614, 8.632], [4.472, 6.243, 7.962], [9.08, 0.668, 3.95], [2.174, 6.782, 9.659], [1.449, 5.547, 6.941], [8.587, 8.438, 8.541], [7.748, 9.407, 1.278], [1.014, 9.108, 8.788], [6.381, 8.27, 6.791], [8.385, 2.88, 8.435], [0.524, 3.098, 3.04], [6.214, 1.121, 3.213], [8.266, 7.708, 4.475], [4.742, 9.434, 1.221], [9.252, 4.896, 5.154], [4.587, 7.087, 1.583], [6.407, 0.598, 8.738]]}}, "notes_on_the_results": {"known_limit": "A later test found that the cells of amorphous C₄₇Si₂₈N₂₅ at 2.801 g/cm³ (a packing of 92) have partly unmixed. On average, C is 66% of the atoms in a cell's richer half and 25% in the other, where a random mix would give about 55% and 39%. The means over the cells may therefore depend on their size, and needn't be a uniform film's. "}, "run_times": ["melt and quenches on learned NEPs in LAMMPS, and an anneal on PET-MAD-S 1.6, 6 runs (96 to 103 atoms): 5,993 to 13,216 s each on 4 vCPUs (AMD EPYC).", "r²SCAN+rVV10 relaxation in VASP, 6 runs (96 to 103 atoms): 404 to 2,010 s each on 16 vCPUs (AMD EPYC).", "r²SCAN response to a field in VASP, 3 runs (96 to 103 atoms): 1,073 to 1,682 s each on 16 vCPUs (AMD EPYC, Intel Xeon).", "r²SCAN+rVV10 force constants in VASP, 3 runs (96 to 103 atoms): 398 to 561 s each on 16 vCPUs (AMD EPYC, Intel Xeon).", "r²SCAN+rVV10 elastic constants in VASP, 6 runs (96 to 103 atoms): 593 to 1,331 s each on 16 vCPUs (AMD EPYC, Intel Xeon).", "HSE06 levels in VASP, 4 runs (96 to 103 atoms): 76 to 131 s each on 16 vCPUs (AMD EPYC).", "r²SCAN optical spectrum in VASP, 4 runs (96 to 103 atoms): 266 to 668 s each on 16 vCPUs (AMD EPYC, Intel Xeon).", "r²SCAN response to a field in VASP, with no result: 65 s on 16 vCPUs (AMD EPYC)."]}